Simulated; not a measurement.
{"formula": "HfIr2Al3", "space_group": "Pmc2_1", "property": "relaxed structure and formation energy", "method": {"name": "r²SCAN", "program": "dft", "known_error": "On alloys and other crystals with few anions or none in our tests, it missed measured formation enthalpies by 0.05 eV per atom and volumes by 1.5% on average. Its competing phases and elements may have used any of our builds. Put on one zero, their energies agreed within 0.13 meV per atom in nine of ten, but about one magnetic run in fifty ended in another state."}, "notes": ["A learned potential took the relaxation's first steps, and DFT finished it. No distortion of lower symmetry was looked for, except any that an order of spins or orbitals brings, so the crystal may be unstable against one.", "The values with spin–orbit coupling rest on a further run, with no atom moved. All the others leave it out.", "The hull is built from a list of measured and predicted phases of these elements, in the same method. Most of those were relaxed by a learned potential and then loosely by DFT, which in a few left the potential's cell as it was.", "In our tests the cohesive energies of 22 transition metals missed by 0.4 eV per atom on average, and a compound carries its elements' errors in proportion.", "The states at the Fermi level are averaged over about 0.1 eV.", "A label such as Ir1 counts that element's sites, in the structure's order.", "The formation energy is relative to hcp Hf, fcc Ir and fcc Al.", "Our list of phases has no other structure of this formula, so none was compared."], "structure": {"cell": {"a": 3.046, "b": 8.446, "c": 7.307}, "sites": [["Hf", "2a", 0, 0.0984, 0], ["Ir", "2a", 0, 0.3831, 0.1997], ["Ir", "2b", 0.5, 0.1257, 0.6917], ["Al", "2a", 0, 0.3407, 0.5685], ["Al", "2b", 0.5, 0.1674, 0.3353], ["Al", "2b", 0.5, 0.4057, 0.8888]], "relaxed_in": "r²SCAN", "before_relaxation": {"source": "a calculated one from the Alexandria database", "space_group": "Pmc2_1", "cell": {"a": 3.064, "b": 8.473, "c": 7.362}, "sites": [["Hf", "2a", 0, 0.0986, 0], ["Ir", "2a", 0, 0.3828, 0.1984], ["Ir", "2b", 0.5, 0.1257, 0.6906], ["Al", "2a", 0, 0.3415, 0.5657], ["Al", "2b", 0.5, 0.1663, 0.3341], ["Al", "2b", 0.5, 0.4041, 0.8881]]}}, "values": {"formation_energy_eV_per_atom": -0.866, "energy_above_hull_meV_per_atom": 109, "cohesive_energy_eV_per_atom": 6.1, "band_gap_eV": 0.0, "states_at_fermi_level_per_eV_per_atom": 0.32, "unenhanced_sommerfeld_coefficient_mJ_per_K2_per_mol_of_atoms": 0.76, "density_g_per_cm3": 11.37, "volume_Å3_per_atom": 15.67, "magnetic_order": "none", "formation_energy_with_spin_orbit_eV_per_atom": -0.863, "band_gap_with_spin_orbit_eV": 0.0, "states_at_fermi_level_with_spin_orbit_per_eV_per_atom": 0.32, "dimensions_of_bonding": 3, "is_polar": true, "nearest_neighbours_Å": {"Ir–Al": 2.52, "Hf–Ir": 2.73}, "neighbours": {"Hf": "5 Ir (2 at 2.73, 2 at 2.80 and 1 at 2.81 Å), 6 Al (2 at 2.94, 2 at 2.97 and 2 at 3.12 Å) and 2 Hf at 3.05 Å", "Ir1": "8 Al at 2.52 to 2.74 Å, 1 Hf at 2.81 Å and 2 Ir at 3.05 Å", "Ir2": "5 Al at 2.54 to 2.77 Å, 4 Hf (2 at 2.73 and 2 at 2.80 Å) and 2 Ir at 3.05 Å", "Al1": "4 Ir (1 at 2.52, 2 at 2.54 and 1 at 2.72 Å) and 8 Al at 2.71 to 3.05 Å [anticuboctahedron]", "Al2": "4 Ir (2 at 2.57, 1 at 2.63 and 1 at 2.69 Å), 4 Al (2 at 2.71 and 2 at 3.05 Å) and 4 Hf (2 at 2.94 and 2 at 2.97 Å) [anticuboctahedron]", "Al3": "5 Ir (2 at 2.72, 2 at 2.74 and 1 at 2.77 Å), 6 Al (2 at 2.85, 2 at 2.94 and 2 at 3.05 Å) and 2 Hf at 3.12 Å"}, "lowest_mixture_of_other_formulas": [{"formula": "Hf3Ir4Al8", "space_group": "Fm-3m", "share_of_atoms": 0.625, "formation_energy_eV_per_atom": -0.942, "structure_is_from": "Alexandria"}, {"formula": "IrAl", "space_group": "Pm-3m", "share_of_atoms": 0.25, "formation_energy_eV_per_atom": -1.037, "structure_is_from": "the Materials Project"}, {"formula": "HfIrAl", "space_group": "Pnma", "share_of_atoms": 0.125, "formation_energy_eV_per_atom": -1.016, "structure_is_from": "OQMD"}], "energy_above_that_mixture_meV_per_atom": 109}, "notes_on_the_results": {"notes": ["No lower state came from starting with parallel or opposed spins."]}, "run_times": {"relaxation_and_ground_state": ["The learned potential PET-MAD, first guess at the structure, which DFT may not use (12 atoms): 9 s on 4 vCPUs (Intel Xeon).", "r²SCAN single point, 6 runs (12 atoms): from 18 s to 48 s (both of those: 192 k-points, spin-polarised, light settings) on 4 vCPUs, summing to 3.0 min.", "r²SCAN single point, 6 runs: from 14 s (24 atoms, 96 k-points, spin-polarised, light settings) to 45 s (12 atoms, 192 k-points, spin-polarised, light settings) on 16 vCPUs, summing to 2.3 min.", "r²SCAN relaxation (12 atoms, 216 k-points, 6 steps): 20 s on 16 vCPUs (Intel Xeon).", "r²SCAN single point with band energies (12 atoms, 240 k-points, bands at 226 k-points): 36 s on 16 vCPUs (Intel Xeon).", "r²SCAN single point with density of states (12 atoms, 108 k-points, 864-point k-mesh for the density of states): 27 s on 16 vCPUs (Intel Xeon).", "r²SCAN+SOC single point with density of states (12 atoms, 108 k-points, 864-point k-mesh for the density of states): 61 s on 16 vCPUs (Intel Xeon).", "Together these used 88 vCPU-minutes."]}}